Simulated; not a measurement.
{"formula": "Ca4Si2O7F2", "space_group": "P2_1/c", "property": "point defect", "of": {"defect": "Ca vacancy", "site": ["Ca", "4e", 0.3298, 0.1351, 0.9239]}, "method": {"name": "DD-RSH-CAM supercell at one k-point, with the atoms held where r²SCAN left them after a search in PBEsol, and corrected for its size", "program": "VASP 6.6.1, with our DFT code for the band gap and the permittivities, and pydefect 0.10.1 for the correction"}, "notes": ["At a charge of 0 or above, the vacancy's holes can bond the anions around it in many ways. So further starting structures brought those anions together, or moved one towards the empty site. The most promising new structures, if any, were also relaxed in r²SCAN, and count where it finds them clearly lower. A still lower one isn't ruled out.", "Only the nearest neighbours are listed, so longer bonds may be left out.", "In our tests on nine oxides of Zn, Cd or main-group metals, DD-RSH-CAM's gap was always wider than the measured one, by 0.7 eV on average. So this gap may be too wide, and levels may lie nearer one edge or both than is given.", "The remaining notes are on the crystal's structure and ground state.", "The gap in r²SCAN is typically 20 to 30% too narrow, by our tests."], "caution": "Some of these results are doubtful; see the notes after them.", "values": {"host_band_gap_eV": 8.92, "stable_charges": null, "transition_levels": [{"charges": "+2/0", "above_valence_band_eV": null, "below_conduction_band_eV": null}, {"charges": "0/-1", "above_valence_band_eV": 2.27, "below_conduction_band_eV": 6.65}, {"charges": "-1/-2", "above_valence_band_eV": 3.38, "below_conduction_band_eV": 5.54}]}, "structure": {"cell": {"a": 7.524, "b": 10.527, "c": 10.88, "beta": 109.5}, "sites": [["Ca", "4e", 0.0296, 0.0847, 0.3159], ["Ca", "4e", 0.1639, 0.6326, 0.586], ["Ca", "4e", 0.3298, 0.1351, 0.9239], ["Ca", "4e", 0.4703, 0.5964, 0.2007], ["Si", "4e", 0.227, 0.194, 0.6326], ["Si", "4e", 0.3477, 0.6918, 0.8778], ["O", "4e", 0.0887, 0.2358, 0.4904], ["O", "4e", 0.2184, 0.0467, 0.67], ["O", "4e", 0.2291, 0.2187, 0.2559], ["O", "4e", 0.2209, 0.7195, 0.2599], ["O", "4e", 0.3024, 0.5447, 0.8374], ["O", "4e", 0.3612, 0.7324, 0.0242], ["O", "4e", 0.4363, 0.2292, 0.6209], ["F", "4e", 0.0748, -0.0005, 0.8968], ["F", "4e", 0.4274, 0.505, 0.6003]], "relaxed_in": "r²SCAN", "starting_structure": "a measured one from the Crystallography Open Database"}, "ground_state": {"method": "r²SCAN", "program": "our DFT code", "energy_above_hull_meV_per_atom": 0, "magnetic_order": "none"}, "notes_on_the_results": {"notes": ["Charges from +2 to −2 were calculated, in a supercell of 120 atoms whose images lie 11.0 Å apart. There, at one mean-value k-point, away from Γ, VASP relaxed 50 defect structures with PBEsol, and then, with r²SCAN, the best at each charge that the defect held. A relaxation stops, often at its first step in the second functional, once it is predicted to gain under 4 meV more in the first or 8 meV in the second, and that gain is counted. One that runs out of steps may have up to 50 meV left. The size correction (after Kumagai and Oba) uses a static permittivity of 7.8 to 9.0 by axis. Of three sites it is on the one that is lowest at a charge of −2, by 0.75 and 1.51 eV in PBEsol. Its other charges were started only there, and on another site its levels may differ. Of the four sites that Ca has, only three were calculated.", "VASP then ran DD-RSH-CAM on five of the defect's structures and on the perfect cell, with the atoms held. Those are the states that were stable in r²SCAN or might become so, and the hybrid hasn't tested any other charge. The valence-band top is the perfect cell's highest level, moved by r²SCAN's step from its k-point to the true top, and the gap of 8.9 eV is DD-RSH-CAM's by our DFT code. DD-RSH-CAM's share of exact exchange falls from 100% at short range to 38% at long range, which is the inverse of the crystal's electronic permittivity, and is half way between at 0.3 Å.", "As the Fermi level rises through the gap, the defect's charge seems to go from +2 to 0, then −1, then −2. (+2/0) isn't settled: at a charge of +1, its electron might trap itself in so polar a crystal, and no distortion that would trap it was calculated. Whatever that state's energy, the charges +2 and 0 cross 1.58 eV above the valence-band top and 7.33 eV below the conduction-band bottom. The charge of 0 may not be stable at all, since the state at a charge of +1 may lie lower. (0/−1) lies 2.27 eV above the valence-band top and 6.65 eV below the conduction-band bottom. (−1/−2) lies 3.38 eV above the valence-band top and 5.54 eV below the conduction-band bottom.", "Counting from the valence-band top, the study from r²SCAN's energies, in HSE06's gap of 6.5 eV, has (0/−1) not settled; (−1/−2) at 2.40 eV. That puts (−1/−2) 4.05 eV below HSE06's conduction-band bottom. That study's energy at a charge of −1 isn't plain r²SCAN's, whose self-interaction tends to spread a carrier. The trapped hole's energy is taken from its orbital, as calculated in the same structure without that carrier.", "At a charge of −2, its 5 nearest O (at first 2.31 to 2.77 Å away) move by up to 0.5 Å outwards, and its 3 nearest F (at first 2.33 to 2.37 Å away) move about 0.3 Å outwards. At a charge of −1, with one unpaired electron and 86% of the atoms' spin on one O, its 5 nearest O (at first 2.31 to 2.77 Å away) move by up to 0.4 Å outwards, and its 3 nearest F (at first 2.33 to 2.37 Å away) move about 0.25 Å outwards. At a charge of 0, one O atom nearby moves 2.3 Å, and then has 1 Si at 1.56 Å and 1 Ca at 2.29 Å, while one other O atom moves 2.0 Å away from the site, and two O have formed a bond of 1.51 Å. At a charge of +2, one O atom nearby moves 2.3 Å, and then has 2 O at 1.42 to 1.53 Å.", "At a charge of +2, DD-RSH-CAM leaves a force of 2.6 eV/Å, net of any in the perfect cell, on an atom, so that state might gain up to some tenths of an eV by relaxing. With self-interaction taken out, the study in r²SCAN traps a hole 2.40 eV from the valence-band top, at a charge of −1. Methods can differ by half an eV or more on such a carrier, even on one structure."], "on_the_method": {"known_error": "This sort of defect wasn't checked systematically, but donors' levels deeper than 0.1 eV were 0.4 eV from measured ones on average, and anion vacancies' 0.2 eV."}}, "run_times": {"this_property": ["Our DFT code, r²SCAN DFPT permittivity and Born charges with their ground state (60 atoms, 20 k-points, further k-points of its own for the field's response): 63 s on 16 vCPUs (AMD EPYC).", "Our DFT code, RPA@r²SCAN dielectric matrix at one q-point with its ground state (60 atoms, 1 k-point, 3,388 empty bands, 100 eV screening cutoff): 3.4 min on 16 vCPUs (AMD EPYC).", "Our DFT code, DD-RSH-CAM single point (60 atoms, 6 k-points): 2.7 min on 32 vCPUs (AMD EPYC).", "Our DFT code, DD-RSH-CAM's screened stand-in single point with band energies (60 atoms, 6 k-points, bands at 1 k-point): 3.6 min on 32 vCPUs (AMD EPYC).", "Our DFT code, r²SCAN single point (60 atoms, 20 k-points): 13 s on 16 vCPUs (AMD EPYC).", "Our DFT code, HSE06 single point with band energies (60 atoms, 6 k-points, bands at 1 k-point): 3.2 min on 32 vCPUs (AMD EPYC).", "Our DFT code, r²SCAN single point with band energies (60 atoms, 24 k-points, bands at 4 k-points): 23 s on 16 vCPUs (AMD EPYC).", "Our DFT code, r²SCAN DFPT Γ-point phonons, permittivity and Born charges with their ground state (60 atoms, 20 k-points, further k-points of its own for the field's response): 6.3 min on 16 vCPUs (AMD EPYC).", "pydefect, finite-size charge corrections, 45 runs: 2 to 6 s each on 4 vCPUs, summing to 2.2 min.", "Its runs, timed or not, include those on the perfect crystal, and the semilocal search for the defect's structures."]}}